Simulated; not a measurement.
{"formula": "Ca3Ga3TaSi2O14", "space_group": "P321", "property": "the elastic constants, and the bulk, shear and Young's moduli", "method": {"name": "small strains, starting from the crystal as relaxed in r²SCAN+rVV10", "program": "our DFT code", "run_in": "r²SCAN+rVV10", "as_run": ["Our DFT code strained the relaxed crystal, in r²SCAN+rVV10."], "in_general": "The cell is strained slightly along each independent direction, its atoms are relaxed, and the elastic constants are read from the stresses, in the ground state's own method and magnetic order. The moduli are Hill's means for a dense polycrystal at 0 K. They say how a perfect crystal gives at first, and nothing of when it yields or breaks. Our DFT code, VASP or ABINIT gives the forces and stresses, and our own scripts fit the constants to them. Outside our DFT code they also relax the atoms, and they correct VASP's stress for its cutoff."}, "notes": ["Our DFT code strained the relaxed crystal, in r²SCAN+rVV10."], "structure": {"cell": {"a": 8.067, "c": 4.968}, "sites": [["Ca", "3e", 0.4245, 0, 0], ["Ga", "3f", 0.7461, 0, 0.5], ["Ta", "1a", 0, 0, 0], ["Si", "2d", "1/3", "2/3", 0.5517], ["O", "2d", "1/3", "2/3", 0.2302], ["O", "6g", 0.0828, 0.2254, 0.2368], ["O", "6g", 0.1555, 0.6801, 0.6917]], "relaxed_in": "r²SCAN+rVV10", "starting_structure": "a measured one from the Crystallography Open Database"}, "values": {"bulk_modulus_in_GPa": 117, "shear_modulus_in_GPa": 43, "Young's_modulus_in_GPa": 116}, "notes_on_the_results": {"notes": ["Elastic constants in GPa (atoms relaxed under strains of about 1%, x along a and y in the plane of a and b): C₁₁ = 165, C₁₂ = 81.5, C₁₃ = 83.9, C₃₃ = 236, C₄₄ = 37.6, C₁₄ = 0.0.", "A polycrystal, by Hill's mean: bulk modulus 117 GPa, shear modulus 43.5 GPa, Young's modulus 116 GPa, Poisson's ratio 0.33."]}, "run_times": {"this_calculation": ["Our DFT code, r²SCAN+rVV10 relaxation in a fixed cell for the elastic constants, 5 runs (23 atoms, 72 k-points): from 41 s (4 steps) to 2.0 min (8 steps) on 16 vCPUs, summing to 7.0 min."]}}